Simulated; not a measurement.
{"material": "LiRuGa2", "space_group": "Fm-3m (225)", "method": "Plane-wave PAW DFT in our DFT code, on a perfect, fully ordered crystal, which may really be disordered, or stable only at another pressure or temperature. The main method, r²SCAN, relaxed it at 0 K within its space group, and searched its primitive cell for a lower electronic or magnetic state. Its Fermi surface is in r²SCAN, PBEsol, LAK (the meta-GGA of Lebeda, Aschebrock and Kümmel), HSE06 and r²SCAN with spin–orbit coupling, all from that structure and any moments, with no further search. Spin–orbit coupling is left out unless it's named. The interpolated bands were cut into sheets at a row of energies, for a thermal mean at 295 K, and Chambers's formula was summed over the electrons' semiclassical orbits on them, without magnetic breakdown. Except in any section on phonons, the scattering isn't calculated. Every state is assumed to have either the same mean free path λ or the same relaxation time, whose size then cancels from the weak-field Hall coefficient.", "definitions": "The Hall tensor R is that of E = (R B) × J, and is negative for electrons. Its mean is a third of its trace. The Hall density is 1/|eR|, from that mean, and counts the carriers only for a single round pocket. ρλ is the resistivity times an equal path, and its mean is that of the mean conductivity. The Hall mobility is the size of the mean R over the mean resistivity, so in an anisotropic metal it mixes directions. It's left out where the anisotropy is extreme, or puts it above the mobility for every choice of axes. The ballistic conductance is per area of the named plane. x lies along a, y in the plane of a and b, and z at right angles to both.", "tests": "Our tests, as shares of a Hall tensor's largest component (or of 0.5e-10 m³/C, if that is more), for assumed scattering: in the main method, finer meshes and sheets moved about 4,000 metals' tensors at 0 K by a median 0.3%, about one in 100 by over 10%, and the worst by 56%. Our own sum over the triangles stands in for the orbits where the usual sheets failed, where ρλ differs over tenfold between directions, or where the tensors at 0 and 295 K lie very far apart. In PBEsol, VASP with BoltzTraP2 repeated 131 cells of up to 8 atoms within a median 2.5% for equal paths and 5% for equal times, though a tenth were over about 20% off, and the worst 73%. The finer settings moved the mean transverse magnetoresistance at 100 T nm by a median 0.3% of itself and up to 20%, where it's over 0.001%. HSE06's k-mesh is twice as coarse as the others', and neither it nor the phonons' meshes were tested.", "lab_check": "Our Hall coefficients missed their lab check, which was fixed beforehand for equal paths. In 15 nonmagnetic compounds at room temperature, two of them silicides and none an aluminide, the main method's differed from the measured ones by a median 59%, with one sign wrong, and 5 of 14 elements' signs were wrong too. For equal times the compounds' differed by 57%, with no sign wrong. With the phonons' own scattering they differed by 39%, with no sign wrong, in the 14 that gave a value. Most of the measurements are of films or were read off figures, and three doubtful ones were left out. Other studies of three of our worst misses, which we looked for only afterwards, differ from those used by up to tenfold and lie nearer to ours, so these figures may overstate our errors up to twofold.", "series": ["Crystals in Fm-3m with 2 Ga, 1 Li and 1 X in the primitive cell: Hall coefficients"], "doubts": ["Some of these results are doubtful; see the notes after them."], "with_the_phonons'_scattering": {"method": "The linearised Boltzmann equation was solved at 295 K, at each functional's own 0 K lattice and without spin–orbit coupling, with harmonic phonons and their couplings from density-functional perturbation theory. It leaves out thermal expansion, anharmonicity, defects and all other scattering. The mean free path is ρλ over the resistivity, averaged over three axes.", "by_method": {"r²SCAN": {"Hall_coefficient_1e-10_m3_C": 0.52, "resistivity_uohm_cm": 23.2, "mean_free_path_nm": 3.78, "Hall_mobility_cm2_V_s": 2.2, "cell_lengths_A": [6.001, 6.001, 6.001]}, "PBEsol": {"Hall_coefficient_1e-10_m3_C": 0.367, "resistivity_uohm_cm": 18.6, "mean_free_path_nm": 4.64, "Hall_mobility_cm2_V_s": 2.0, "cell_lengths_A": [5.981, 5.981, 5.981]}, "RPBE": {"Hall_coefficient_1e-10_m3_C": 0.31, "resistivity_uohm_cm": 20.7, "mean_free_path_nm": 4.31, "Hall_mobility_cm2_V_s": 1.5, "cell_lengths_A": [6.116, 6.116, 6.116]}}, "the_resistivity's_lab_check": "This method missed its lab check. At room temperature the main method differed from the measured phonon-limited resistivities of 10 compounds by a factor of 1.6 on average (7 too low). Studies of one compound can differ by 70%. It differed from 16 less certain values, most of which include defects' resistance, by a factor of 1.9 on average (15 too low)."}, "Hall_coefficient_at_295_K_for_assumed_scattering_1e-10_m3_C": {"r²SCAN": {"equal_mean_free_paths": -0.512, "equal_relaxation_times": 0.519}, "PBEsol": {"equal_mean_free_paths": -0.579, "equal_relaxation_times": 0.407}, "LAK": {"equal_mean_free_paths": -0.441, "equal_relaxation_times": 0.532}, "HSE06": {"equal_mean_free_paths": -0.446, "equal_relaxation_times": 0.453}, "r²SCAN with spin–orbit coupling": {"equal_mean_free_paths": -0.516, "equal_relaxation_times": 0.525}}, "its_mean_for_equal_paths": {"sign": "All 5 methods with a value have it negative, though they share that assumption.", "range_across_methods_1e-10_m3_C": 0.138, "as_percent_of_their_mean_size": 28.0, "equal_times_give_the_opposite_sign_in": ["r²SCAN", "PBEsol", "LAK", "HSE06", "r²SCAN with spin–orbit coupling"]}, "by_band_in_r²SCAN_for_equal_paths": {"about": "The bands near the Fermi level, upwards in energy, but for those with next to no part. Two that a screw axis sticks together on a face of the zone count as one.", "bands": [{"percent_of_the_conductivity": 22.6, "part_of_the_mean_Hall_coefficient_1e-10_m3_C": 0.483}, {"percent_of_the_conductivity": 47.1, "part_of_the_mean_Hall_coefficient_1e-10_m3_C": 0.205}, {"percent_of_the_conductivity": 30.3, "part_of_the_mean_Hall_coefficient_1e-10_m3_C": -1.2}]}, "magnetoresistance": {"about": "The rise of the resistivity in a field, in % and to no finer than 0.001, for equal paths. It depends only on the field times the path. A mean is over fields and currents along x, y and z. These values have no lab check.", "transverse_mean": {"r²SCAN": {"100 T nm": 0.41, "1000 T nm": 16.0}, "PBEsol": {"100 T nm": 0.41, "1000 T nm": 17.0}, "LAK": {"100 T nm": 0.4, "1000 T nm": 16.0}, "HSE06": {"100 T nm": 0.38, "1000 T nm": 15.0}, "r²SCAN with spin–orbit coupling": {"100 T nm": 0.34, "1000 T nm": 15.0}}, "longitudinal_mean": {"r²SCAN": {"100 T nm": 0.21, "1000 T nm": 7.5}, "PBEsol": {"100 T nm": 0.21, "1000 T nm": 7.4}, "LAK": {"100 T nm": 0.22, "1000 T nm": 7.5}, "HSE06": {"100 T nm": 0.2, "1000 T nm": 7.3}, "r²SCAN with spin–orbit coupling": {"100 T nm": 0.17, "1000 T nm": 7.2}}}, "Fermi_surface": {"r²SCAN": {"rho_lambda_1e-16_ohm_m2": 8.76, "mean_speed_1e5_m_s": 8.07, "ballistic_conductance_1e15_S_m2": {"(001)": 0.859, "(110)": 0.855, "(111)": 0.849}}, "PBEsol": {"rho_lambda_1e-16_ohm_m2": 8.66, "mean_speed_1e5_m_s": 7.71, "ballistic_conductance_1e15_S_m2": {"(001)": 0.871, "(110)": 0.864, "(111)": 0.858}}, "LAK": {"rho_lambda_1e-16_ohm_m2": 8.79, "mean_speed_1e5_m_s": 8.1, "ballistic_conductance_1e15_S_m2": {"(001)": 0.851, "(110)": 0.852, "(111)": 0.848}}, "HSE06": {"rho_lambda_1e-16_ohm_m2": 8.71, "mean_speed_1e5_m_s": 9.28, "ballistic_conductance_1e15_S_m2": {"(001)": 0.865, "(110)": 0.859, "(111)": 0.851}}, "r²SCAN with spin–orbit coupling": {"rho_lambda_1e-16_ohm_m2": 8.84, "mean_speed_1e5_m_s": 7.99, "ballistic_conductance_1e15_S_m2": {"(001)": 0.849, "(110)": 0.848, "(111)": 0.842}}}, "at_0_K": {"Hall_coefficient_1e-10_m3_C": {"r²SCAN": {"equal_mean_free_paths": -0.516, "equal_relaxation_times": 0.517}}, "largest_change_of_a_component_with_finer_meshes_and_sheets_in_r²SCAN": {"equal_mean_free_paths": {"1e-10_m3_C": 0.0, "percent_of_the_largest_component": 0.1}, "equal_relaxation_times": {"1e-10_m3_C": 0.001, "percent_of_the_largest_component": 0.1}}}, "copper_calculated_likewise": {"Hall_coefficient_at_295_K_1e-10_m3_C": {"with_the_phonons'_scattering": {"r²SCAN": -0.399, "PBEsol": -0.389, "RPBE": -0.477}, "equal_mean_free_paths": {"r²SCAN": -0.357, "PBEsol": -0.358, "LAK": -0.35, "HSE06": -0.375}, "equal_relaxation_times": {"r²SCAN": -0.452, "PBEsol": -0.453, "LAK": -0.444, "HSE06": -0.472}}, "transverse_magnetoresistance_at_100_T_nm_percent": {"r²SCAN": 0.027, "PBEsol": 0.027, "LAK": 0.027, "HSE06": 0.028}}, "structure_in_r²SCAN": {"conventional_cell": {"lengths_A": [6.0014, 6.0014, 6.0014], "angles_deg": [90.0, 90.0, 90.0]}, "primitive_vectors_A": [[0.0, 3.0007, 3.0007], [3.0007, 0.0, 3.0007], [3.0007, 3.0007, 0.0]], "fractional_sites": [["Li", 0.0, 0.0, 0.0], ["Ru", 0.5, 0.5, 0.5], ["Ga", 0.25, 0.25, 0.25], ["Ga", 0.75, 0.75, 0.75]]}, "notes_on_the_results": {"doubts": ["The mean Hall coefficient's sign depends on the scattering: r²SCAN's for equal paths is the opposite of that for equal times and the phonons' own scattering in r²SCAN, PBEsol and RPBE, and so may be wrong."]}, "run_times": ["r²SCAN relaxation of the crystal, with a search for lower electronic states, in our DFT code (4 atoms): 46 s on 32 vCPUs (AMD EPYC).", "r²SCAN Fermi sheets at 295 K, with their orbits in a magnetic field, in our DFT code (4 atoms): 182 s on 16 vCPUs (Intel Xeon).", "r²SCAN Fermi sheets at 0 K, with their orbits in a magnetic field, in our DFT code, 2 runs (4 atoms): 25 to 29 s each on 16 vCPUs (AMD EPYC, Intel Xeon).", "PBEsol Fermi sheets at 295 K, with their orbits in a magnetic field, in our DFT code (4 atoms): 193 s on 16 vCPUs (AMD EPYC 9755).", "LAK Fermi sheets at 295 K, with their orbits in a magnetic field, in our DFT code (4 atoms): 225 s on 16 vCPUs (Intel Xeon).", "HSE06 Fermi sheets at 295 K, with their orbits in a magnetic field, in our DFT code (4 atoms): 116 s on 16 vCPUs (AMD EPYC).", "r²SCAN with spin–orbit coupling Fermi sheets at 295 K, with their orbits in a magnetic field, in our DFT code (4 atoms): 64 s on 16 vCPUs (Intel Xeon).", "r²SCAN phonons and their Hall coefficient, in our DFT code (4 atoms): 451 s on 32 vCPUs (AMD EPYC).", "PBEsol relaxation of the crystal, with a search for lower electronic states, in our DFT code (4 atoms): 22 s on 32 vCPUs (AMD EPYC 9755).", "PBEsol phonons and their Hall coefficient, in our DFT code (4 atoms): 379 s on 32 vCPUs (AMD EPYC).", "RPBE relaxation of the crystal, with a search for lower electronic states, in our DFT code (4 atoms): 26 s on 32 vCPUs (Intel Xeon).", "RPBE phonons and their Hall coefficient, in our DFT code (4 atoms): 658 s on 32 vCPUs (AMD EPYC 9755)."]}